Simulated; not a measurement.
{"fragment": "Ni(CH2CHCH2)", "formula": "NiC3H5", "covered_by": "SiCl*, 9 in the cell, or 8.6 a nm²", "face": "δ-Ni₂Si(100)", "about": "Part of a network of reactions for the thermal atomic layer deposition of Ni2Si on itself. The slab was cut from the crystal at rev-vdW-DF2's lattice (a = 5.016, b = 3.715, c = 7.040 Å), and is 6.9 Å thick, with its lowest 44% of atoms held and Ni outermost. In rev-vdW-DF2 it had the lowest surface energy, by only 1 to 3%, of 57 endings of 9 low-index faces that aren't polar, each in its smallest cell, at chemical potentials midway between those of the film's equilibria with its two neighbouring solids. In rev-vdW-DF2's tests of this slab with Cl, CO and an adatom, a finer k-mesh than the energies' moved an energy of adsorption by up to 0.007 eV (0.5%), a wider cell (where the site was the same) by 0.009 eV (0.7%), and more held layers by 0.07 eV (5.0%), where the percentages are of those energies' mean size. The film is taken to be this form of the crystal, though it may grow in another, or be amorphous.", "method": "Plane-wave PAW DFT in our DFT code. rev-vdW-DF2 made the structures and vibrations, from starts that learned potentials proposed, and r²SCAN+rVV10, optB88-vdW and RPBE are single points on those structures. optB88-vdW is close kin to rev-vdW-DF2, so their agreement shows little. RPBE has no dispersion, so it binds large fragments too weakly, to the slab and to each other. A star marks what is adsorbed. Energies are electronic, with no zero-point energy unless they say so. PET-MAD ran with D3 dispersion. The slab is Ni48Si24, with its lowest 32 atoms held, in a cell of 1.05 nm² by 27.5 Å, with a dipole correction. Its k-mesh is 2×2 shifted for structures and 3×3 for energies, which are extrapolated from a Gaussian smearing of 0.2 eV. Each energy had a search for lower electronic states. rev-vdW-DF2's also tested for a magnet, and the other methods have spin only where it found one. In a bond or a structure the slab's atoms are marked (s) and the layer's (l), and z is from the slab's highest atom under the layer alone. Atoms count as bonded within 1.22 times the sum of their covalent radii plus 0.1 Å, and hollows of different stacking aren't told apart. Wavenumbers are with the slab held still, so by the reduced mass the stretch of a bond to one of its atoms is too low, by up to about half where that atom is much the lighter. The layer is held still too, so the stretch of a heavy atom's bond to one of its light atoms can be several times too low. The layer's copies are spectators, and whatever the equation names is added to them. Every structure has that same count, which stay whole on the slab but are arranged anew, and its energy is taken against the layer alone, as its own search arranged it, which needn't be the lowest way. What is added can squeeze the spectators into the rest of a small cell, which can cost more than on a wide face at this coverage. Only a metal atom that is added, bare or in a complex, may bond to spectators, and not if one of its ligands is their like. Any other bond to one counts as another species, and so as another step. Whether such a layer would form, or last at a process's temperature, isn't tested here.", "the_layer_alone_in_rev-vdW-DF2": {"copies_by_their_bonds": {"Si to 2 Ni": 5, "Si to 3 Ni": 2, "Si to 3 Ni and 1 Si": 1, "Si to 4 Ni and 3 Si": 1}, "contacts_of_bonding_length_between_copies": {"Cl–Si": 1, "Si–Si": 6}}, "known_errors": ["Against 9 binding energies of H, O and small molecules on Ru, Rh and Ir, derived from measurements, the mean absolute error was 0.33 eV (29% of the mean size) in rev-vdW-DF2, 0.49 (43%) in r²SCAN+rVV10, 0.33 (29%) in optB88-vdW and 0.29 (25%) in RPBE. In rev-vdW-DF2, all of them were too strong. RPBE's error is mostly that of NH₃ and two alkanes, which it binds too weakly or not at all. In rev-vdW-DF2, 7 differences between them of over 0.2 eV (0.61 on average) were 25% off, and 100% had the right sign. So rev-vdW-DF2 missed our pass mark (0.2 eV and 25%, with differences under 50% off and 85% right in sign). Trends between faces are barely tested. No measured case had a halogen, a precursor or a large ligand, or was on Mo or a compound.", "In all 26 whole reactions that were checked against tabulated enthalpies (of metal halides, carbonyls and RuO₄), all four methods put the way from the gaseous precursor to the film too far uphill, by a mean 1.6 to 1.9 eV a molecule (47% to 57% of the mean size). Their spread doesn't show this error, and how it's shared among the steps is unknown.", "That check is of clean faces. Among spectators only two values were checked, water's binding among O on Ru and CO's barrier to burning among O on Rh (with 0.44 of a layer, against the measured 0.5), and the mean absolute error was 0.18 eV (20% of the mean size) in rev-vdW-DF2, 0.33 (37%) in r²SCAN+rVV10, 0.18 (21%) in optB88-vdW and 0.27 (30%) in RPBE. These are too few for a pass.", "A lower arrangement may exist. A fragment that is no step's reactant has seldom had such a start.", "Of 161 random states and tops on covered faces, a search twice as long from another seed found one lower by over 0.1 eV for 29 (18%), by 1.12 eV at most, and only a higher one for 25. It found one for 1 of the 2 that had none.", "In 14 random cases with no spin in the narrower cells, VASP's r²SCAN+rVV10 gave the saddles' heights over their two ends within 0.008 eV of this program's on average (1.0% of their mean size), and 0.04 eV at worst."], "search": "The learned potential PET-MAD relaxed 64 starts, and then 48 changes to the lowest. One more had DFT's state on the clean face, held while the spectators settled. Some were set aside, as a spectator broke up (18 starts); it bonded to a spectator (8 starts); a spectator rose out of contact with the slab (2 starts). Another learned potential relaxed the lowest again. DFT relaxed 6 of the proposed structures.", "reaction": "Ni(solid) + 3 CH4(g) → Ni(CH2CHCH2)* + 3.5 H2(g)", "its_energy_eV": {"covered": {"rev-vdW-DF2": 3.86, "r²SCAN+rVV10": 4.18, "optB88-vdW": 3.75, "RPBE": 4.49, "range": "0.74 eV, 18% of their mean size (0.43 eV without RPBE)", "signs": "agree"}, "clean": {"rev-vdW-DF2": 1.98, "r²SCAN+rVV10": 2.15, "optB88-vdW": 2.06, "RPBE": 2.97}}, "rise_from_the_clean_face_eV": {"rev-vdW-DF2": 1.88, "r²SCAN+rVV10": 2.03, "optB88-vdW": 1.7, "RPBE": 1.52, "range": "0.51 eV, 29% of their mean size (0.33 eV without RPBE)", "signs": "agree"}, "in_rev-vdW-DF2": {"bonded": "it lies clear of the slab; Ni to a spectator's Cl (×2)", "bonded_on_the_clean_face": "Ni to 3 Ni and 2 Si; C to 1 Ni (×3)", "bonds_to_the_slab_Å": "none, and the nearest contact is 5.01 Å", "own_bonds_Å": {"Ni1–C2": 2.0, "C2–H3": 1.09, "C2–H4": 1.09, "Ni1–C5": 1.96, "C2–C5": 1.41, "C5–H6": 1.09, "Ni1–C7": 2.0, "C5–C7": 1.41, "C7–H8": 1.09, "C7–H9": 1.09}, "bader_charge_e": 0.63, "bader_charges_e": {"Ni1": 0.6, "C2": -0.11, "H3": 0.05, "H4": 0.07, "C5": -0.05, "H6": 0.05, "C7": -0.11, "H8": 0.07, "H9": 0.05}, "work_function_eV": {"the_layer_alone": 5.65, "with_it": 4.19}, "wavenumbers_cm-1": "47 72 102 125 147 195 374 383 436 510 721 748 895 928 937 965 1014 1192 1222 1378 1460 1486 3019 3024 3055 3116 3119", "to_the_nearest_spectators_Å": ["Ni1–Cl(l) 2.21", "Ni1–Cl(l) 2.22", "H4–Cl(l) 2.74"], "structure_Å": "Ni1 0.00 0.00 4.53; C2 0.68 -1.40 5.78; H3 1.75 -1.43 6.00; H4 0.27 -2.31 5.32; C5 -0.17 -0.47 6.42; H6 0.23 0.26 7.13; C7 -1.45 -0.32 5.86; H8 -1.97 -1.17 5.41; H9 -2.08 0.53 6.15; Cl(l) -1.22 1.51 3.47; Cl(l) 1.82 -0.06 3.25; Cl(l) 1.34 -3.37 3.04"}, "notes": ["Ni(CH2CHCH2)* is bound differently on the clean face (Ni to 3 Ni and 2 Si; C to 1 Ni (×3)), so the two faces' values are of unlike states."], "run_times": ["a search for a fragment's layers with the learned potential PET-MAD (100 atoms): 3,895 s on 16 vCPUs (AMD EPYC).", "anneals by molecular dynamics, and relaxations with a learned potential, and not DFT (90 atoms): 187 s on one shared H100.", "relaxations with a learned potential, and not DFT, 2 runs (90 to 99 atoms): 1 to 2 s each on one shared H100.", "rev-vdW-DF2 relaxation of a slab in our DFT code, 11 runs (90 to 99 atoms): 80 to 737 s each on 16 vCPUs (AMD EPYC, Intel Xeon).", "rev-vdW-DF2 single point on a slab in our DFT code, with a search for lower electronic states, 6 runs (90 to 99 atoms): 25 to 1,056 s each on 16 vCPUs (AMD EPYC, Intel Xeon).", "a search for a fragment's poses with the learned potential PET-MAD (81 atoms): 751 s on 16 vCPUs (AMD EPYC).", "a search for a fragment's poses among spectators with the learned potential PET-MAD (99 atoms): 537 s on 16 vCPUs (AMD EPYC).", "a search for spectators' places around a held fragment with the learned potential PET-MAD (99 atoms): 201 s on 16 vCPUs (AMD EPYC).", "r²SCAN+rVV10 single point on a slab in our DFT code, with a search for lower electronic states, 3 runs (90 to 99 atoms): 140 to 195 s each on 16 vCPUs (AMD EPYC).", "optB88-vdW single point on a slab in our DFT code, with a search for lower electronic states, 3 runs (90 to 99 atoms): 48 to 262 s each on 16 vCPUs (AMD EPYC, Intel Xeon).", "RPBE single point on a slab in our DFT code, with a search for lower electronic states, 3 runs (90 to 99 atoms): 139 to 263 s each on 16 vCPUs (Intel Xeon).", "rev-vdW-DF2 force constants of an adsorbate by finite differences in our DFT code, 2 runs (99 atoms): 631 to 808 s each on 16 vCPUs (AMD EPYC, Intel Xeon)."]}